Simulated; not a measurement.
{"formula": "YZnAsO", "space_group": "R-3m", "property": "lattice thermal conductivity", "of": {"temperature_K": 600}, "method": {"name": "the phonons' Boltzmann equation with three-phonon, four-phonon and isotope scattering, and wave-like tunnelling between branches, on forces from r²SCAN", "program": "The DFT code, phono3py 4.13 and FourPhonon 1.3, with our own scripts for the force constants", "known_error": "In our test of r²SCAN near 300 K on 7 crystals with such strongly damped phonons, it was typically a factor of 1.4 from the measured value, and mostly too low."}, "notes": ["The crystal is taken as perfectly ordered, and any mixing of its elements on one kind of site, as in a solid solution, would usually lower the conductivity, and greatly if their masses differ widely.", "The conductivity is a mean over directions, for the perfect lattice as it is at 0 K, whether or not that survives to this temperature.", "The force constants were fitted to the forces in 108 randomly displaced supercells, with Born charges found by perturbation theory with r²SCAN.", "The strongest bonds set the cubic forces' share, which says little of a loosely held atom.", "The carriers' medians are weighted by the heat that each mode carries, and that of the free path needn't be the product of the other two. These medians follow whichever modes still carry the heat, so more scattering can raise them.", "Branches are counted from the lowest at each wavevector.", "The phonons' mesh has 1,521 wavevectors, and a listed mode's share of the heat is that of all its equivalent wavevectors together. The modes nearest Γ also stand for the longer waves that the mesh misses, so their shares, and those of the lowest frequencies, depend on the mesh.", "Tunnelling between branches is in the conductivity, and is left out of the shares of the heat and of the medians.", "Wavevectors q are in the reciprocal axes of the conventional cell.", "The remaining notes are on the crystal's structure and ground state.", "The gap in r²SCAN is typically 20 to 30% too narrow, by our tests."], "caution": "Some of these results are doubtful; see the notes after them.", "values": {"conductivity_W_per_m_K": 2.6, "conductivity_by_axis_W_per_m_K": {"a": 3.0, "b": 3.0, "c": 1.9}, "isotopically_pure_conductivity_W_per_m_K": 2.7, "conductivity_in_100_nm_grains_W_per_m_K": 2.0, "conductivity_by_axis_within_one_100_nm_grain_W_per_m_K": {"a": 2.3, "b": 2.3, "c": 1.4}, "frequency_below_which_heat_is_carried_in_100_nm_grains_cm-1": {"50%": 67, "90%": 154}, "percent_of_heat_by_the_lowest_three_branches_in_100_nm_grains": 64, "lattice_thermal_diffusivity_mm2_per_s": 1.1, "isochoric_heat_capacity_MJ_per_m3_K": 2.32, "heat_carriers": {"median_free_path_nm": 20, "median_speed_km_per_s": 2.8, "median_lifetime_ps": 6.6, "percent_of_heat_capacity_that_carries_half_the_heat": 0.69}, "frequency_below_which_heat_is_carried_cm-1": {"50%": 53, "90%": 131}, "percent_of_heat_by_frequency_cm-1": {"0 to 25": 16, "25 to 50": 31, "50 to 75": 22, "75 to 100": 15, "100 to 125": 5, "125 to 150": 3, "150 to 175": 2, "175 to 200": 1, "200 to 225": 1, "over 225": 4}, "percent_of_heat_by_branch": {"1": 25, "2": 24, "3": 24, "4": 7, "5": 6, "6": 2, "7 to 24": 13}, "modes_that_carry_the_most_heat": [{"branch": 1, "at": "q = (1/13, 0, 1/3)", "equivalent_wavevectors": 6, "frequency_cm-1": 25, "speed_km_per_s": 2.9, "lifetime_ps": 60, "percent_of_heat": 4.3}, {"branch": 3, "at": "q = (0, 1/13, 1/3)", "equivalent_wavevectors": 6, "frequency_cm-1": 44, "speed_km_per_s": 5.3, "lifetime_ps": 17, "percent_of_heat": 4.2}, {"branch": 3, "at": "q = (1/13, 0, 0)", "equivalent_wavevectors": 6, "frequency_cm-1": 41, "speed_km_per_s": 5.3, "lifetime_ps": 13, "percent_of_heat": 3.8}, {"branch": 2, "at": "q = (1/13, 0, 0)", "equivalent_wavevectors": 6, "frequency_cm-1": 22, "speed_km_per_s": 2.8, "lifetime_ps": 38, "percent_of_heat": 3.3}, {"branch": 3, "at": "q = (0, 0, 1/3)", "equivalent_wavevectors": 2, "frequency_cm-1": 20, "speed_km_per_s": 5.6, "lifetime_ps": 62, "percent_of_heat": 2.8}, {"branch": 2, "at": "q = (1/13, 0, 1/3)", "equivalent_wavevectors": 6, "frequency_cm-1": 26, "speed_km_per_s": 3.1, "lifetime_ps": 30, "percent_of_heat": 2.5}, {"branch": 1, "at": "q = (1/13, 0, 0)", "equivalent_wavevectors": 6, "frequency_cm-1": 22, "speed_km_per_s": 3.0, "lifetime_ps": 22, "percent_of_heat": 2.2}, {"branch": 3, "at": "q = (1/13, 0, 1/3)", "equivalent_wavevectors": 6, "frequency_cm-1": 43, "speed_km_per_s": 5.1, "lifetime_ps": 8.9, "percent_of_heat": 2.1}], "heat_capacity_weighted_anharmonic_linewidth_percent_of_frequency": 6.1, "cubic_forces_at_classical_thermal_displacements_percent_of_harmonic": 26, "four_phonon_percent_of_heat_carrying_phonons_scattering": 14, "tunnelling_percent_of_conductivity": 10}, "structure": {"cell": {"a": 3.949, "c": 30.893}, "sites": [["Y", "6c", 0, 0, 0.1219], ["Zn", "6c", 0, 0, 0.3047], ["As", "6c", 0, 0, 0.3894], ["O", "6c", 0, 0, 0.1939]], "relaxed_in": "r²SCAN", "starting_structure": "a calculated one from the Alexandria database"}, "ground_state": {"method": "r²SCAN", "program": "dft", "energy_above_hull_meV_per_atom": 10, "magnetic_order": "none"}, "notes_on_the_results": {"notes": ["The conductivity would be 16% higher without four-phonon scattering, and 1% lower in the relaxation-time approximation.", "Our own correction for the longest sound waves, which phono3py's mesh samples poorly, gives 11% of the conductivity.", "The grains' walls are taken to scatter every phonon. The conductivity in grains includes 0.27 W/(m K) of tunnelling, which was calculated again with the walls' scattering added to the modes' widths. The values by axis within one grain include tunnelling.", "Tunnelling isn't calculated again for the mean values without four-phonon scattering and with one isotope of each element, but is held at 0.27 W/(m K).", "By the fitted force constants, the lowest optical mode at Γ is 66 cm⁻¹, moving the atoms mostly perpendicular to c, with 50% of its kinetic energy on As and 44% on Zn; and the lowest mode of the waves that double the cell, at q = (0, 0, 3/2), is 36 cm⁻¹, moving the atoms mostly perpendicular to c, with 48% of its kinetic energy on Y, 26% on As and 19% on Zn. Under 40 cm⁻¹ the fit can be off by tens of cm⁻¹, and can hide a weak instability. A mode can be low because its atoms are heavy, so these shares needn't show which atom is held most loosely.", "At 600 K its phonons are strongly damped. Heat then also shifts their frequencies, which is left out, and can change the value by a third or more.", "A separate calculation of its harmonic spectrum, by frozen waves, found no imaginary mode at its own wavevectors.", "The remaining notes are on the crystal's structure and ground state.", "The crystal lies 10 meV per atom above another structure of this formula, one from the Materials Project in space group P4/nmm."]}, "run_times": {"this_property": ["Drawing of randomly displaced supercells: 1 s on 4 vCPUs (AMD EPYC).", "r²SCAN single point, 64 runs: from 7 s (40 atoms, 12 k-points) to 23 s (40 atoms, 36 k-points) on 16 vCPUs (AMD EPYC), summing to 11 min.", "r²SCAN single point, 48 runs: from 14 s (32 atoms, 2×2×2 k-mesh) to 30 s (32 atoms, 15 k-points) on 4 vCPUs (AMD EPYC), summing to 15 min.", "r²SCAN DFPT permittivity and Born charges with their ground state (8 atoms, 169 k-points, further k-points of its own for the field's response): 18 s on 16 vCPUs (AMD EPYC).", "phono3py and FourPhonon, phonon Boltzmann transport with three-phonon scattering and randomly sampled four-phonon processes, after a fit of force constants to given forces (8 atoms, 1,521 three-phonon q-points): 3.7 min on 16 vCPUs (AMD EPYC).", "Together these used 5.0 vCPU-hours."]}}